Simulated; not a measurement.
{"formula": "CaNiN", "space_group": "P4_2/mmc", "property": "orbital make-up of the electronic states", "method": {"name": "r²SCAN, with Löwdin's projections of the states", "program": "our DFT code", "known_error": "In our tests on 61 crystals, our DFT code and VASP agreed within 0.05 eV on a centre and 1 point on a share nine times in ten, but another choice of orbitals often changes a share by 10 to 60% of itself, and typically moves a centre by 0.1 eV, or by 0.3 for an early metal's d and 0.7 for a metal's p."}, "notes": ["Our DFT code projects the states on free atoms' orbitals, made orthogonal by Löwdin's method, and our own script averages over energy, so counts and shares are approximate.", "A shell's centre is the mean energy of the middle 80% of its filled states, over all its element's atoms, and its marks are the means around their 10% and 90% points. Its count includes its share of the bonds, so a formally empty shell has one too.", "What a shell has below the lowest energy that is counted, as in the 2s bands of N, O and F, is left out, so its count can be short.", "Energies are from the Fermi level, and states are counted down to −12 eV. A shell may have gaps between its marks, so its centre is a mean and needn't be a level. Weight in a distant band can pull a mark far out, and the centre too.", "Densities of states are of both spins, and are converged to about 5%, except beside narrow peaks and in dips. Those at the Fermi level are averaged over about 0.1 eV, so beside a steep edge they take in its tail.", "The rest of the states lies in shells that aren't named, such as most elements' outer s, or in no orbital, as between the atoms. Most metals' empty p shells aren't projected on, so their neighbours' counts and shares take in part of that weight.", "The empty d shell of Ca is projected on for the shares, and not for the counts.", "The d shell of Ca is wide enough to take in part of the neighbours' states, so its weight at the Fermi level can be too high."], "caution": "The crystal's structure or ground state is in some doubt; see the notes after the results.", "structure": {"cell": {"a": 3.544, "c": 6.995}, "sites": [["Ca", "2e", 0, 0, 0.25], ["Ni", "2b", 0.5, 0.5, 0], ["N", "2c", 0, 0.5, 0]], "relaxed_in": "r²SCAN", "starting_structure": "a measured one from the Crystallography Open Database"}, "values": {"filled_shells": {"Ni 3d": {"electrons_per_atom": 8.7, "centre_eV": -2.16, "lower_mark_eV": -4.6, "upper_mark_eV": -1.0}, "N 2p": {"electrons_per_atom": 4.6, "centre_eV": -4.08, "lower_mark_eV": -6.0, "upper_mark_eV": -1.3}}, "states_at_the_fermi_level_per_eV_per_atom": 0.048, "mean_states_per_eV_per_atom_in_ranges_from_the_fermi_level": {"−1.5 to 0 eV": 0.67, "−0.3 to 0 eV": null, "0 to 0.3 eV": null, "0 to 1.5 eV": 0.26}, "shares_at_the_fermi_level_percent": {"Ni 3d": 53, "N 2p": 33, "Ca 3d": 10, "the rest": 4}, "states_at_the_fermi_level_per_eV_per_atom_of_its_element": {"Ca 3d": 0.014, "Ni 3d": 0.076, "N 2p": 0.048}}, "ground_state": {"method": "r²SCAN", "program": "our DFT code", "energy_above_hull_meV_per_atom": 0, "magnetic_order": "antiferromagnetic"}, "notes_on_the_results": {"notes": ["No mean is given from −0.3 to 0 eV or from 0 to 0.3 eV, since so many states lie near the range's far end that the table's steps of 0.05 eV, with a slight error in the Fermi level, could change it by over a tenth.", "Within 1.5 eV of the Fermi level the density of states, per eV and atom and averaged over about 0.1 eV, is highest (1.77) at the lower end of that range. Within 1.5 eV of the Fermi level it is lowest (0.036) at +0.05 eV.", "The remaining notes are on the crystal's structure and ground state.", "Only some starts reach its moments, and DFT often gives such a metal moments that the real one lacks, so this one's may not be real.", "The ground state's bands, in r²SCAN, touch or overlap only slightly, and that functional can close a real gap.", "Along its straight Ni–N chains the spins run two up and two down, with 0.50 μB within each Ni atom's sphere."]}, "run_times": {"this_property": ["Our DFT code, r²SCAN single point with density of states, 2 runs (24 atoms, 140 k-points, 910-point k-mesh for the density of states, spin-polarised): 3.4 to 3.6 min each on 16 vCPUs (Intel Xeon).", "Of these, the runs added for the analysis of the shells (methods run: r²SCAN) used 58 vCPU-minutes.", "Of these, the runs added for the analysis of the Fermi level (methods run: r²SCAN) used 54 vCPU-minutes.", "A calculation may also rest on runs that weren't added for it."]}}